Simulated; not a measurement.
{"material": "amorphous SiO₂/largely crystalline HfO₂ with an oxide layer of 75% Ta and 25% In", "family": "dipole layers between amorphous silica and largely crystalline hafnia", "design": {"dopant": "In", "codopant": "Ta", "share": 75}, "added_cations_1e14_per_cm2": {"In": 1.81, "Ta": 5.44}, "method": "Learned potentials made this structure. NEP89 quenched the two films, and PET-MAD relaxed them, and then, with every mass set to 25 u, melted the middle of the stack at 5000 K, held it at 3200 K for 4.5 ps, cooled it to 1400 K in 9 ps and then to 100 K, and relaxed it. r²SCAN at 500 eV (PAW, Γ point, dipole correction) then relaxed it for up to 12 steps, towards 0.12 eV/Å. Atoms tagged 0 stayed where the potentials put them, and those tagged 2 moved as one body. The undoped stacks' and crystalline oxides' values were calculated beforehand in the DFT code, with the same PAW files. A threshold shift is the vacuum step of a blank, which is the same stack with a layer of HfO₂, less this stack's.", "check_against_measurements": "This method missed its check: for six elements, differences between mean shifts were 0.32 V off, where 0.25 was allowed and predicting no change gives 0.44. That supports a large change's direction, and not its size. The other quantities are unchecked. No measured shift was compared for In.", "limits": "There is no silicon channel, gate metal or fixed charge, and the layer was put at the interface by hand. The potentials have no explicit long-range electrostatics. PET-MAD's energies favour large dipoles more than r²SCAN's do, so it probably exaggerates differences between layers. The slab's free faces can set its gap. The melt's height is fixed by an assumed volume for each oxide, which the added thickness mostly repeats.", "note": "This is one small glass. Its step scatters from glass to glass by 0.6 to 1.2 V, depending on the layer, so only the mean of many is a prediction. A state's shares are as the DFT code divides it among the atoms, and another division would give other shares.", "zero_of_the_shifts": "The blank only adds HfO₂ to HfO₂, which should shift nothing, yet its vacuum step lies 0.26 ± 0.05 V from that of the stack with no layer, for an unknown cause. So the zero of these shifts is unsure by about that much, and those from the blank were mostly more negative than the measured ones. This layer's mean shift is negative from the blank and positive from the stack with no layer, so the calculation doesn't show which way it moves a threshold.", "threshold_shift_of_all_cells_V": {"mean": -0.148, "standard_error": 0.063, "cells": 125, "mean_from_the_stack_with_no_layer": 0.108}, "r2SCAN": {"vacuum_step_hafnia_less_silica_eV": -0.927, "slab_gap_eV": 3.199, "highest_filled_state_shares": {"O": 0.95, "Si": 0.0, "Hf": 0.05, "Ta": 0.0, "In": 0.0}, "lowest_empty_state_shares": {"O": 0.43, "Si": 0.0, "Hf": 0.08, "Ta": 0.2, "In": 0.29}, "threshold_shift_V": 0.473, "largest_force_left_eV_per_angstrom": 0.11, "dopants": {"In": {"effective_coordination_number": 5.63, "oxygen_bond_angstrom": 2.187, "share_of_its_oxygens_on_Si": 0.09, "share_of_its_oxygens_on_Hf": 0.82}, "Ta": {"effective_coordination_number": 4.95, "oxygen_bond_angstrom": 1.924, "share_of_its_oxygens_on_Si": 0.36, "share_of_its_oxygens_on_Hf": 0.52}}, "Si_O_Si_bridges": 40, "oxygens_on_one_Si": 16, "O_O_bonds": 0}, "structure_from_the_learned_potentials": {"cell_angstrom": [10.5, 10.5, 30.0], "elements": "O O Si Si Si O O O Si O O Si O O Si O Si O Si Si O O O O O Si O Si O O O O Si O Si Si O O Si O O O O Si O O O O O O Si O O Si O O O O O O Si O Si O Si Si O O O Si Si O O O O O O O Hf O O Hf O Hf O Hf Hf O Hf O Hf Hf O O Hf O O O Hf O O O O O O Hf O O Hf O O Hf O O Hf O Hf O Hf O Hf Hf Hf O Hf O Hf O O O Hf O O O O O O O O O Hf O O Hf O Ta O Ta O O Ta O O O O Ta O O O In O O O O Ta O In Ta O O", "tags": "11100011100110011011101000011110000000100010011110101111001111101011100022111121112122111221121122212221122111211111211112212211121212112211111211111111111111111111111111", "positions_angstrom": [[4.676, 0.171, 11.08], [8.836, 2.385, 10.135], [0.398, 8.025, 9.982], [5.177, 0.056, 7.023], [10.236, 8.836, 7.409], [8.065, 0.122, 8.722], [1.684, 9.628, 15.273], [2.057, 0.934, 10.799], [7.105, 10.059, 13.863], [1.141, 4.42, 7.802], [4.697, 5.555, 5.842], [10.059, 3.211, 10.811], [6.172, 3.719, 13.462], [2.021, 5.082, 5.438], [1.091, 3.98, 6.236], [10.279, 4.92, 14.184], [4.664, 9.38, 12.082], [6.965, 6.523, 6.986], [8.56, 0.774, 10.15], [4.988, 3.721, 9.502], [0.998, 6.748, 9.186], [5.476, 10.496, 8.586], [8.082, 6.621, 9.426], [4.266, 1.364, 6.624], [8.49, 2.088, 6.993], [3.159, 6.142, 5.968], [2.283, 10.496, 5.652], [5.77, 0.745, 10.021], [8.294, 3.231, 14.678], [0.892, 2.927, 9.922], [5.127, 4.696, 10.81], [9.384, 10.019, 6.613], [2.674, 8.983, 6.166], [4.204, 9.258, 6.744], [2.622, 1.268, 6.636], [8.585, 3.684, 6.649], [8.774, 4.814, 7.83], [2.877, 6.382, 7.555], [2.184, 1.972, 9.554], [6.706, 0.15, 6.417], [2.934, 7.616, 5.284], [1.292, 8.655, 6.998], [1.737, 2.783, 14.7], [8.154, 0.487, 7.144], [1.854, 2.555, 6.058], [7.15, 0.468, 10.887], [2.832, 5.261, 9.975], [0.81, 0.051, 12.995], [10.042, 1.17, 15.257], [9.471, 7.399, 7.216], [3.235, 9.716, 14.833], [7.084, 4.106, 6.059], [3.522, 4.068, 16.447], [6.764, 2.622, 14.549], [5.867, 2.356, 9.708], [4.343, 8.021, 11.245], [10.009, 3.853, 5.803], [5.543, 4.683, 8.206], [1.367, 8.935, 10.92], [9.838, 7.408, 11.073], [8.848, 6.171, 10.778], [7.383, 6.223, 14.916], [0.92, 10.438, 11.395], [2.164, 1.002, 8.196], [4.523, 8.198, 17.109], [2.068, 5.464, 8.619], [9.671, 4.781, 10.752], [3.498, 2.929, 9.332], [3.971, 8.496, 15.601], [8.352, 6.4, 7.848], [6.032, 5.204, 6.732], [10.206, 9.215, 8.989], [9.397, 3.269, 23.071], [1.891, 10.129, 22.452], [10.01, 3.093, 19.115], [3.53, 9.571, 13.246], [8.112, 1.621, 18.073], [1.784, 4.09, 18.532], [3.334, 8.53, 22.901], [7.823, 9.197, 21.094], [6.108, 3.332, 19.614], [8.085, 0.101, 19.395], [9.976, 8.613, 24.716], [5.883, 3.513, 21.693], [1.922, 1.534, 24.377], [3.103, 1.493, 22.714], [5.39, 3.623, 17.676], [4.933, 5.51, 21.748], [3.828, 6.139, 11.469], [4.151, 3.311, 22.867], [8.708, 1.35, 22.867], [0.644, 10.445, 20.614], [7.754, 4.214, 21.264], [6.832, 4.685, 23.612], [5.944, 10.343, 21.893], [2.337, 10.168, 19.592], [9.788, 6.963, 22.83], [7.234, 7.676, 24.642], [5.959, 6.549, 23.691], [3.719, 0.731, 15.291], [9.902, 10.104, 22.576], [1.527, 3.485, 22.578], [2.003, 8.581, 24.531], [6.746, 1.851, 22.314], [1.845, 6.11, 15.879], [0.648, 6.856, 24.291], [1.745, 6.745, 22.592], [9.114, 1.132, 20.837], [7.642, 7.436, 20.131], [4.625, 9.592, 17.87], [1.914, 4.96, 24.6], [4.084, 0.453, 19.183], [2.494, 5.176, 20.777], [5.906, 7.377, 16.984], [8.172, 3.976, 19.326], [5.817, 7.417, 19.677], [8.742, 5.173, 22.832], [8.572, 5.909, 19.308], [1.073, 3.614, 20.415], [1.545, 1.743, 20.941], [0.92, 6.757, 20.727], [3.045, 5.106, 22.892], [0.534, 3.318, 24.272], [6.785, 1.155, 13.906], [8.404, 8.472, 23.237], [9.918, 1.352, 24.559], [7.669, 7.998, 16.417], [1.587, 1.525, 17.178], [4.114, 1.997, 17.879], [7.401, 10.266, 23.235], [4.21, 6.496, 20.105], [9.938, 5.143, 24.612], [10.19, 0.019, 18.696], [5.418, 8.321, 22.454], [7.497, 6.803, 22.148], [10.432, 8.411, 20.245], [3.964, 6.696, 23.952], [4.33, 10.454, 23.139], [4.37, 1.344, 21.047], [3.015, 7.868, 20.936], [10.04, 1.764, 17.472], [6.105, 0.095, 19.828], [10.34, 5.086, 21.123], [0.71, 10.202, 24.165], [9.625, 9.211, 16.222], [6.613, 5.536, 13.36], [6.111, 9.286, 12.84], [10.378, 9.745, 14.512], [10.199, 3.478, 16.338], [4.982, 6.259, 13.199], [2.928, 2.194, 16.172], [10.256, 2.812, 12.425], [2.26, 6.021, 12.796], [5.872, 2.77, 15.872], [8.116, 8.684, 18.417], [10.374, 2.852, 14.351], [6.895, 9.419, 15.329], [1.139, 6.619, 18.647], [7.748, 6.042, 11.97], [10.324, 8.225, 17.993], [9.892, 0.245, 10.889], [8.69, 9.818, 13.566], [9.302, 6.769, 16.695], [4.254, 5.056, 18.61], [1.071, 6.262, 14.181], [3.474, 7.243, 17.954], [8.713, 4.916, 16.087], [2.543, 5.48, 17.599], [7.279, 4.378, 17.522], [0.177, 7.843, 13.963]]}, "structure_after_r2SCAN": {"cell_angstrom": [10.5, 10.5, 30.0], "elements": "O O Si Si Si O O O Si O O Si O O Si O Si O Si Si O O O O O Si O Si O O O O Si O Si Si O O Si O O O O Si O O O O O O Si O O Si O O O O O O Si O Si O Si Si O O O Si Si O O O O O O O Hf O O Hf O Hf O Hf Hf O Hf O Hf Hf O O Hf O O O Hf O O O O O O Hf O O Hf O O Hf O O Hf O Hf O Hf O Hf Hf Hf O Hf O Hf O O O Hf O O O O O O O O O Hf O O Hf O Ta O Ta O O Ta O O O O Ta O O O In O O O O Ta O In Ta O O", "tags": "11100011100110011011101000011110000000100010011110101111001111101011100022111121112122111221121122212221122111211111211112212211121212112211111211111111111111111111111111", "positions_angstrom": [[4.758, 0.071, 11.052], [8.891, 2.392, 10.046], [0.422, 8.026, 9.971], [5.177, 0.056, 7.023], [10.236, 8.836, 7.409], [8.065, 0.122, 8.722], [1.82, 9.297, 15.096], [2.127, 0.94, 10.794], [7.256, 9.762, 13.681], [1.141, 4.42, 7.802], [4.697, 5.555, 5.842], [10.128, 3.197, 10.725], [6.334, 3.426, 13.284], [2.021, 5.082, 5.438], [1.091, 3.98, 6.236], [10.445, 4.61, 14.068], [4.78, 9.201, 11.934], [6.965, 6.523, 6.986], [8.61, 0.785, 10.128], [5.044, 3.67, 9.47], [1.024, 6.738, 9.194], [5.476, 10.496, 8.586], [8.097, 6.616, 9.42], [4.266, 1.364, 6.624], [8.49, 2.088, 6.993], [3.159, 6.142, 5.968], [2.283, 10.496, 5.652], [5.835, 0.715, 10.013], [8.469, 2.892, 14.517], [0.964, 2.923, 9.852], [5.218, 4.6, 10.804], [9.384, 10.019, 6.613], [2.674, 8.983, 6.166], [4.204, 9.258, 6.744], [2.622, 1.268, 6.636], [8.585, 3.684, 6.649], [8.774, 4.814, 7.83], [2.877, 6.382, 7.555], [2.243, 1.96, 9.54], [6.706, 0.15, 6.417], [2.934, 7.616, 5.284], [1.292, 8.655, 6.998], [1.917, 2.449, 14.529], [8.154, 0.487, 7.144], [1.854, 2.555, 6.058], [7.217, 0.486, 10.894], [2.887, 5.201, 9.929], [0.889, 0.056, 12.963], [10.17, 0.858, 15.136], [9.471, 7.399, 7.216], [3.373, 9.398, 14.675], [7.084, 4.106, 6.059], [3.739, 3.74, 16.221], [6.937, 2.322, 14.356], [5.934, 2.318, 9.674], [4.458, 7.879, 11.047], [10.009, 3.853, 5.803], [5.543, 4.683, 8.206], [1.405, 8.941, 10.883], [9.865, 7.4, 11.051], [8.911, 6.142, 10.737], [7.525, 5.872, 14.762], [0.976, 10.446, 11.359], [2.164, 1.002, 8.196], [4.727, 7.849, 16.886], [2.068, 5.464, 8.619], [9.781, 4.776, 10.68], [3.568, 2.881, 9.312], [4.12, 8.168, 15.406], [8.352, 6.4, 7.848], [6.032, 5.204, 6.732], [10.206, 9.215, 8.989], [9.653, 2.855, 22.837], [2.147, 9.716, 22.218], [10.27, 2.702, 18.904], [3.629, 9.289, 13.085], [8.339, 1.272, 17.92], [2.041, 3.704, 18.298], [3.59, 8.116, 22.667], [8.066, 8.791, 20.858], [6.326, 2.938, 19.404], [8.32, -0.304, 19.186], [10.232, 8.199, 24.482], [6.147, 3.108, 21.484], [2.178, 1.121, 24.143], [3.359, 1.079, 22.48], [5.604, 3.268, 17.485], [5.187, 5.11, 21.528], [3.924, 6.036, 11.413], [4.407, 2.898, 22.633], [8.964, 0.936, 22.633], [0.915, 10.035, 20.377], [8.017, 3.79, 21.032], [7.088, 4.272, 23.378], [6.2, 9.938, 21.672], [2.591, 9.76, 19.351], [10.044, 6.549, 22.596], [7.49, 7.262, 24.408], [6.215, 6.136, 23.457], [3.902, 0.394, 15.122], [10.158, 9.691, 22.342], [1.782, 3.071, 22.344], [2.259, 8.167, 24.297], [6.994, 1.438, 22.087], [2.033, 5.803, 15.708], [0.904, 6.442, 24.057], [2.001, 6.331, 22.358], [9.343, 0.73, 20.615], [7.926, 7.019, 19.893], [4.882, 9.242, 17.637], [2.17, 4.546, 24.366], [4.33, 0.08, 18.956], [2.745, 4.792, 20.541], [6.098, 7.015, 16.736], [8.414, 3.54, 19.101], [6.107, 6.964, 19.433], [8.998, 4.759, 22.598], [8.841, 5.48, 19.071], [1.329, 3.216, 20.171], [1.783, 1.34, 20.689], [1.158, 6.346, 20.51], [3.301, 4.692, 22.658], [0.79, 2.904, 24.038], [6.942, 0.848, 13.742], [8.66, 8.059, 23.003], [10.174, 0.939, 24.325], [7.864, 7.652, 16.195], [1.798, 1.177, 16.992], [4.331, 1.644, 17.684], [7.657, 9.852, 23.001], [4.474, 6.115, 19.893], [10.194, 4.73, 24.378], [10.424, -0.377, 18.478], [5.674, 7.907, 22.22], [7.755, 6.393, 21.907], [10.666, 8.004, 20.017], [4.22, 6.282, 23.718], [4.586, 10.04, 22.905], [4.61, 0.941, 20.821], [3.271, 7.474, 20.715], [10.255, 1.376, 17.254], [6.346, -0.301, 19.603], [10.6, 4.673, 20.907], [0.966, 9.789, 23.931], [9.756, 8.94, 16.045], [6.674, 5.27, 13.217], [6.24, 9.038, 12.645], [10.498, 9.46, 14.353], [10.392, 3.136, 16.166], [5.062, 6.066, 13.144], [3.132, 1.871, 15.99], [10.361, 2.695, 12.282], [2.347, 5.803, 12.691], [6.032, 2.433, 15.671], [8.339, 8.279, 18.2], [10.561, 2.532, 14.195], [7.063, 9.072, 15.127], [1.362, 6.226, 18.424], [7.813, 5.921, 11.9], [10.561, 7.855, 17.763], [9.951, 0.264, 10.856], [8.836, 9.519, 13.364], [9.551, 6.456, 16.414], [4.484, 4.706, 18.394], [1.166, 6.006, 14.071], [3.694, 6.9, 17.753], [8.906, 4.582, 15.904], [2.772, 5.136, 17.391], [7.492, 4.005, 17.324], [0.264, 7.587, 13.792]]}, "run_times": ["melt and quench of 2 cells with the learned potential PET-MAD, 64 runs (170 atoms): 2,376 to 5,275 s each on 4 vCPUs (AMD EPYC, Intel Xeon).", "r²SCAN relaxation, 128 runs (170 atoms): 103 to 959 s each on 16 vCPUs (AMD EPYC, Intel Xeon).", "HSE06 single point, 4 runs (170 atoms): 453 to 756 s each on 16 vCPUs (AMD EPYC, Intel Xeon)."]}